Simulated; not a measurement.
{"series": "Core levels after adsorption of ethyl compounds, EtX, on bare AlN(10-10)", "what_changes": "the head group X", "about": "These values are gathered from the members' own records, and the series may have further members that aren't given here. A pair of members is compared in the methods that have both. The methods disagree on it if two put it in opposite orders, each by more than any stated margin, and it's otherwise too close to tell if one is within that margin. Signs are counted likewise. A percentage is null where the mean size is within the margin. Agreement between methods doesn't show that they're right.", "quantities": [{"quantity": "shift of the named atom's line from the free molecule's, in eV", "methods_and_checks": ["Plane-wave PAW DFT in VASP 6.6.1, as the difference of total energies with and without a core hole, corrected on a surface for the hole's periodic images. Each functional takes the same structure, which r²SCAN+rVV10 in our DFT code relaxed, mostly from a learned potential's proposal. Each element's binding energies are tied to one measured line, so the functionals' agreement on their size shows little, and it's their changes between members that test them. The runs have a frozen core, and on our test molecules r²SCAN's 2p shifts of Al, Si, P and S were on average 6 to 7% larger than all-electron PySCF's, by up to 0.6 eV, and some metals' were off by as large a share or more. A small shift whose initial- and final-state parts nearly cancel can be off by a larger one. A member with unlike atoms of an element gives the sort that its note names. Unless the quantity names an element, that atom can be of another element from one member to the next, as the one that binds comes first. Outside metals each face has its own zero, its vacuum level, so a change of binding energy between faces includes that of their potentials, and spectra wouldn't show it as it stands. Members can differ in their site and coverage, and their own records have the known errors."], "members": [{"member": "EtOH", "note": "1s of O in EtOH, bonded to H and C, and to Al of the surface; counted from free EtOH's O bonded to H and C; its sort is unchecked against measurements", "r²SCAN": 0.89, "HSE06": 0.88, "PBEsol": 0.78}, {"member": "EtSH", "note": "2p3/2 of S in EtSH, bonded to H and C, and to Al of the surface; counted from free EtSH's S bonded to H and C; its sort is unchecked against measurements", "r²SCAN": 0.23, "HSE06": 0.26, "PBEsol": 0.12}], "agreement": {"margin": 0.1, "all methods": {"on_each_member's_sign": {"agree": 2, "disagree": 0}, "on_each_pair's_order": {"agree": 1, "disagree": 0}}, "HSE06 against r²SCAN": {"on_each_member's_sign": {"agree": 2, "disagree": 0}, "on_each_pair's_order": {"agree": 1, "disagree": 0}, "mean_difference": 0.01, "mean_absolute_difference_as_percent_of_the_mean_size": 3.6, "mean_absolute_difference_in_changes_between_members_as_percent_of_their_mean_size": 6.1}, "PBEsol against r²SCAN": {"on_each_member's_sign": {"agree": 2, "disagree": 0}, "on_each_pair's_order": {"agree": 1, "disagree": 0}, "mean_difference": -0.11, "mean_absolute_difference_as_percent_of_the_mean_size": 19.6, "mean_absolute_difference_in_changes_between_members_as_percent_of_their_mean_size": 0.0}}}, {"quantity": "C 1s binding energy from the clean face's vacuum level, in eV", "methods_and_checks": ["Plane-wave PAW DFT in VASP 6.6.1, as the difference of total energies with and without a core hole, corrected on a surface for the hole's periodic images. Each functional takes the same structure, which r²SCAN+rVV10 in our DFT code relaxed, mostly from a learned potential's proposal. Each element's binding energies are tied to one measured line, so the functionals' agreement on their size shows little, and it's their changes between members that test them. The runs have a frozen core, and on our test molecules r²SCAN's 2p shifts of Al, Si, P and S were on average 6 to 7% larger than all-electron PySCF's, by up to 0.6 eV, and some metals' were off by as large a share or more. A small shift whose initial- and final-state parts nearly cancel can be off by a larger one. A member with unlike atoms of an element gives the sort that its note names. Unless the quantity names an element, that atom can be of another element from one member to the next, as the one that binds comes first. Outside metals each face has its own zero, its vacuum level, so a change of binding energy between faces includes that of their potentials, and spectra wouldn't show it as it stands. Members can differ in their site and coverage, and their own records have the known errors."], "members": [{"member": "EtOH", "note": "1s of C in EtOH, bonded to 2 H, O and C; its sort is unchecked against measurements", "r²SCAN": 292.34, "HSE06": 292.44, "PBEsol": 292.23}, {"member": "EtSH", "note": "1s of C in EtSH, bonded to 2 H, C and S; its sort is unchecked against measurements", "r²SCAN": 291.0, "HSE06": 291.09, "PBEsol": 290.93}], "agreement": {"margin": 0.1, "all methods": {"on_each_member's_sign": {"agree": 2, "disagree": 0}, "on_each_pair's_order": {"agree": 1, "disagree": 0}}, "HSE06 against r²SCAN": {"on_each_member's_sign": {"agree": 2, "disagree": 0}, "on_each_pair's_order": {"agree": 1, "disagree": 0}, "mean_difference": 0.095, "mean_absolute_difference_as_percent_of_the_mean_size": 0.0, "mean_absolute_difference_in_changes_between_members_as_percent_of_their_mean_size": 0.7}, "PBEsol against r²SCAN": {"on_each_member's_sign": {"agree": 2, "disagree": 0}, "on_each_pair's_order": {"agree": 1, "disagree": 0}, "mean_difference": -0.09, "mean_absolute_difference_as_percent_of_the_mean_size": 0.0, "mean_absolute_difference_in_changes_between_members_as_percent_of_their_mean_size": 3.0}}}, {"quantity": "shift from the substrate's own line, of a surface atom that the species has changed, in eV", "methods_and_checks": ["Plane-wave PAW DFT in VASP 6.6.1, as the difference of total energies with and without a core hole, corrected on a surface for the hole's periodic images. Each functional takes the same structure, which r²SCAN+rVV10 in our DFT code relaxed, mostly from a learned potential's proposal. Each element's binding energies are tied to one measured line, so the functionals' agreement on their size shows little, and it's their changes between members that test them. The runs have a frozen core, and on our test molecules r²SCAN's 2p shifts of Al, Si, P and S were on average 6 to 7% larger than all-electron PySCF's, by up to 0.6 eV, and some metals' were off by as large a share or more. A small shift whose initial- and final-state parts nearly cancel can be off by a larger one. A member with unlike atoms of an element gives the sort that its note names. Unless the quantity names an element, that atom can be of another element from one member to the next, as the one that binds comes first. Outside metals each face has its own zero, its vacuum level, so a change of binding energy between faces includes that of their potentials, and spectra wouldn't show it as it stands. Members can differ in their site and coverage, and their own records have the known errors."], "members": [{"member": "EtOH", "note": "2p3/2 of surface Al bonded to 3 N, and to O of the species; its sort is unchecked against measurements", "r²SCAN": 0.62, "HSE06": 0.66, "PBEsol": 0.6}, {"member": "EtSH", "note": "2p3/2 of surface Al bonded to 3 N, and to S of the species; its sort is unchecked against measurements", "r²SCAN": 0.4, "HSE06": 0.46, "PBEsol": 0.38}], "agreement": {"margin": 0.1, "all methods": {"on_each_member's_sign": {"agree": 2, "disagree": 0}, "on_each_pair's_order": {"agree": 1, "disagree": 0}}, "HSE06 against r²SCAN": {"on_each_member's_sign": {"agree": 2, "disagree": 0}, "on_each_pair's_order": {"agree": 1, "disagree": 0}, "mean_difference": 0.05, "mean_absolute_difference_as_percent_of_the_mean_size": 9.8, "mean_absolute_difference_in_changes_between_members_as_percent_of_their_mean_size": 9.1}, "PBEsol against r²SCAN": {"on_each_member's_sign": {"agree": 2, "disagree": 0}, "on_each_pair's_order": {"agree": 1, "disagree": 0}, "mean_difference": -0.02, "mean_absolute_difference_as_percent_of_the_mean_size": 3.9, "mean_absolute_difference_in_changes_between_members_as_percent_of_their_mean_size": 0.0}}}]}